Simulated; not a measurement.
{"molecule": "InHCl2", "what": "The cross section and rate for the ionisation of dichlorohydridoindium by electrons, with its polarisability, in the gas", "formula": "HCl2In", "about": "Each species is calculated as one molecule in vacuum, in its lowest form found. Molecules are chosen to fill series, and some have never been made.", "series": ["The ions of MHCl2, in the gas", "The ions of InCl2X, in the gas", "The ions of InHX2, in the gas", "The ions of InH₃₋ₙClₙ, in the gas", "The ions of InHClₙ, in the gas"], "method": {"structure": "The lowest form found of the neutral, a singlet, from starts that the learned potential OrbMol-v2 proposed. It was relaxed in ωB97X-D3(BJ), in PySCF.", "cross_section": "The binary-encounter-Bethe (BEB) model of Kim and Rudd (Phys. Rev. A 50, 3954), a formula with no fitted constant, on the binding and kinetic energies of Hartree–Fock orbitals from PySCF 2.15.1. Those are in def2-TZVP. The level with the largest share (54%) of the orbital that ωB97X-D3(BJ)'s ion lacks is moved to ωB97M-V's vertical ionisation energy, as is any that lies above that, and the others keep Hartree–Fock's energies, which are often too deep. The rates depend strongly on those levels, so they're rougher than the peak. It's the total over all the ions that a collision gives, but leaves out excitation followed by autoionisation. Orbitals of like energies are listed together. Atoms beyond Ne have that basis uncontracted, and SBKJC core potentials, after Huo and Kim (Chem. Phys. Lett. 319, 576). Ionisation from those cores is left out.", "on_G₀W₀'s_levels": "The same sum, on ωB97X-D3(BJ)'s orbitals in that basis, with their binding energies from PySCF's G₀W₀ (density-fitted, by analytic continuation), and with no level moved. Each estimates a band of the photoelectron spectrum, without spin–orbit coupling, though beyond about 20 eV a real band often breaks up into satellites. Levels that DFT puts deeper than 40 eV only keep DFT's energies, and are marked so. A level's make-up is Löwdin's, in the free atoms' orbitals.", "dipole_and_polarisability": "ωB97M-V without its VV10 term, in PySCF, with all electrons in x2c-TZVPPall and diffuse functions. The polarisability is the electronic part alone, from the dipole in small static fields."}, "checks_against_measurements": ["On 13 measured peak cross sections of main-group molecules (etchants, CO2 and halides of Si, Ga, Ge and Sn), BEB on Hartree–Fock's levels is off by a mean of 1.54 Å² (20.6%), and it misses the limits that were set beforehand (20% in values, 50% in their differences, and 85% of those with the right sign). Its mean signed error is -9.8%, and its largest is 3.71 Å². Its differences between related molecules are 38% off, and 10 of the 11 that are clearly not zero have the right sign. On those 13, BEB on G₀W₀'s levels is off by 22.7%, and misses the limits too. On 7 more (alcohols, oxides of nitrogen and C2H2), which are too few to judge, the two are off by 12.5% and 20.6%, or 16.1% and 19.5% with a rough value for SiMe4.", "The rates, and the cross sections away from the peak, aren't checked.", "On 240 measured photoelectron bands up to 20 eV, of 50 small closed-shell molecules with no metal (matched in order), G₀W₀ is off by a mean of 0.24 eV (1.6%) and at most 1.0 eV, which passes the limit of 3% that was set beforehand. On 58 measured first bands of closed shells, many with heavy atoms, G₀W₀ is off by a mean of 0.15 eV (1.3%) and at most 0.5 eV, which passes the limit of 3% that was set beforehand. Radicals' aren't checked.", "On 16 measured polarisabilities (of hydrides, halides, three metallocenes and OsO4), ωB97M-V is off by a mean of 0.31 Å³ (3.6%), which passes the limit of 6% that was set beforehand, as do its trends. It had no case like this one, so this counts as unchecked."], "vertical_ionisation_energy_eV": {"ωB97M-V": 11.38, "PBE0-D3(BJ)": 10.96, "r²SCAN-D4": 10.73, "B2GP-PLYP-D3(BJ)": 11.36, "CCSD(T)": 11.41}, "Hartree–Fock_orbitals_[binding_eV,kinetic_eV,electrons]": [[12.1, 25.2, 2, "moved to the ionisation energy"], [12.3, 24.3, 4], [12.8, 21.9, 2], [13.3, 25.1, 2], [13.5, 19.9, 2], [16.0, 19.9, 2], [27.9, 57.4, 2], [28.5, 54.6, 2], [29.7, 121.8, 6], [30.5, 80.8, 4], [99.1, 89.6, 6], [146.3, 59.7, 2]], "BEB_cross_section_Å²": {"12 eV": 0.0677, "15 eV": 1.36, "20 eV": 3.94, "30 eV": 7.08, "50 eV": 9.71, "70 eV": 10.2, "100 eV": 9.93, "200 eV": 7.93, "500 eV": 4.75, "1000 eV": 2.91}, "its_peak": {"eV": 72, "Å²": 10.2}, "BEB_rate_coefficient_for_Maxwellian_electrons_m³_per_s": {"kT = 2 eV": {"value": 1.7e-16, "with_the_methods'_highest_and_lowest_ionisation_energies": [1.7e-16, 2e-16]}, "kT = 3 eV": {"value": 1.7e-15, "with_the_methods'_highest_and_lowest_ionisation_energies": [1.7e-15, 1.9e-15]}, "kT = 5 eV": {"value": 1.3e-14, "with_the_methods'_highest_and_lowest_ionisation_energies": [1.3e-14, 1.4e-14]}, "kT = 10 eV": {"value": 7.1e-14, "with_the_methods'_highest_and_lowest_ionisation_energies": [7.1e-14, 7.3e-14]}}, "on_G₀W₀'s_levels": {"G₀W₀_levels_[binding_eV,kinetic_eV,electrons,make-up]": [[11.5, 25.7, 4, "89% Cl 3p"], [11.7, 24.1, 2, "99% Cl 3p"], [12.1, 22.1, 2, "91% Cl 3p"], [12.7, 25.8, 2, "90% Cl 3p"], [12.8, 20.3, 2, "56% Cl 3p, 23% H 1s"], [15.4, 20.5, 2, "37% In 5s, 37% Cl 3p"], [24.0, 68.1, 2, "48% Cl 3s, 45% In 4d"], [24.7, 71.1, 2, "49% In 4d, 43% Cl 3s"], [26.1, 120.0, 6, "99% In 4d"], [26.3, 66.0, 4, "52% In 4d, 42% Cl 3s"], [86.7, 89.8, 6, "100% In 4p", "DFT's"], [129.8, 60.5, 2, "99% In 4s", "DFT's"]], "BEB_cross_section_Å²": {"12 eV": 0.125, "15 eV": 1.77, "20 eV": 4.54, "30 eV": 7.98, "50 eV": 10.8, "70 eV": 11.3, "100 eV": 10.9, "200 eV": 8.68, "500 eV": 5.18, "1000 eV": 3.17}, "its_peak": {"eV": 71, "Å²": 11.3}, "BEB_rate_coefficient_for_Maxwellian_electrons_m³_per_s": {"kT = 2 eV": 2.2e-16, "kT = 3 eV": 2.2e-15, "kT = 5 eV": 1.5e-14, "kT = 10 eV": 8e-14}, "agreement": "Its first level, at 11.50 eV, is 1% above ωB97M-V's vertical ionisation energy without its spin–orbit shift. Its peak is 10% above that on Hartree–Fock's levels, and its rate at kT = 3 eV is 24% above theirs."}, "in_ωB97M-V": {"dipole_moment_D": 2.52, "mean_polarisability_Å³": 9.48}, "atoms_in_ωB97X-D3(BJ)_Å": "In 0.000 0.000 0.000; H -1.129 -0.716 -1.032; Cl 2.239 -0.544 0.037; Cl -0.514 1.634 1.541", "run_times": ["ωB97X-D3(BJ) relaxations of a neutral species, with its vibrations, and its single points in four functionals and with spin–orbit coupling, and its ions at that structure, its Hartree–Fock orbitals and its dipole in small fields, in PySCF (4 atoms): 273 s on 4 vCPUs (AMD EPYC).", "ωB97X-D3(BJ) single points of a neutral and its cation, with the neutral's Hartree–Fock orbitals and G0W0 levels, in PySCF (4 atoms): 28 s on 4 vCPUs (AMD EPYC)."]}